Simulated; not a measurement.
{"formula": "TlMnCrCl6", "space_group": "P312", "property": "magnetic ground state among collinear orders", "method": {"name": "r²SCAN+U+rVV10 (U = 1.7 eV on Mn and 1 eV on Cr)", "program": "dft", "known_error": "On oxides and halides with a U in our tests, it told rightly whether a magnet has a net moment or is an antiferromagnet in 158 of 184, missed measured ordered moments by 0.3 μB on average, and gave an order to 10 of 11 that really have none. Its competing phases and elements may have used any of our builds. Put on one zero, their energies agreed within 0.13 meV per atom in nine of ten, but about one magnetic run in fifty ended in another state."}, "notes": ["The moments are spins alone, and a site's is that within a sphere whose radius is about 0.4 of its atom's shortest bond.", "The values with spin–orbit coupling rest on a further run, with no atom moved and the spins started along c. All the others leave it out.", "In our tests on five chlorides and bromides, the gap in r²SCAN with a U was up to 1.5 eV too narrow."], "caution": "Some of these results are doubtful; see the notes after them.", "structure": {"cell": {"a": 6.355, "c": 6.947}, "sites": [["Tl", "1a", 0, 0, 0], ["Mn", "1d", "1/3", "2/3", 0.5], ["Cr", "1f", "2/3", "1/3", 0.5], ["Cl", "6l", 0.3771, 0.0199, 0.3018]], "relaxed_in": "r²SCAN+U+rVV10 (U = 1.7 eV on Mn and 1 eV on Cr)", "starting_structure": "a calculated one from the Alexandria database"}, "values": {"magnetic_order": "ferromagnetic", "kind_of_order_is_decided_in_this_method": false, "net_moment_μB_per_formula_unit": 8.0, "magnetisation_T": 0.38, "site_moments_μB": {"Mn": 4.49, "Cr": 2.76}, "with_spin_orbit": {"sizes_of_spin_moments_μB": {"Mn": 4.49, "Cr": 2.76}, "net_spin_moment_μB_per_formula_unit": 8.0}, "without_it_on_the_same_k_points": {"sizes_of_spin_moments_μB": {"Mn": 4.49, "Cr": 2.76}, "net_spin_moment_μB_per_formula_unit": 8.0}, "list_of_orders": [{"order": "spins opposed in none of the Cr–Mn pairs at 3.67 Å and all of the Mn–Mn pairs at 6.95 Å", "energy_meV_per_magnetic_atom": -0.1}, {"order": "parallel spins", "energy_meV_per_magnetic_atom": 0}, {"order": "spins opposed in 1/3 of the Cr–Mn pairs at 3.67 Å and all of the Mn–Mn pairs at 6.95 Å", "energy_meV_per_magnetic_atom": 0.7}, {"order": "spins opposed in all of the Cr–Mn pairs at 3.67 Å and all of the Mn–Mn pairs at 6.95 Å", "energy_meV_per_magnetic_atom": 3.2}, {"order": "Cr opposed to Mn (spins opposed in all of the Cr–Mn pairs at 3.67 Å and none of the Mn–Mn pairs at 6.95 Å)", "energy_meV_per_magnetic_atom": 3.5}]}, "ground_state": {"method": "r²SCAN+U+rVV10", "program": "dft", "energy_above_hull_meV_per_atom": 35}, "notes_on_the_results": {"notes": ["By their coarse meshes of k-points, the list's energies can be several meV off.", "The magnetic order is undecided, since the lowest states are too close to rank with confidence. One of them has opposed spins and no net moment, and the values are for another.", "No state is clearly lower than this one, of those found from nine collinear starts. The list's distances and energies, per Mn or Cr atom, are from rougher runs with fewer k-points, on the structure relaxed from parallel spins. With the full k-points, and relaxed only where that promised a gain, the best other state lies 0.1 meV per Mn or Cr atom lower. That is so slight that parallel spins are shown by convention. The gap depends on the order: in r²SCAN+U+rVV10 and on the same k-points, another state, with opposed spins and no net moment, has a gap that is 0.22 eV wider. The list leaves out further states, from +0.9 up."]}}